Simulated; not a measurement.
{"formula": "C15H19AgBrN3O", "space_group": "P-1", "property": "orbital make-up of the electronic states", "method": {"name": "r²SCAN+rVV10, with Löwdin's projections of the states", "program": "our DFT code", "known_error": "In our tests on 61 crystals, our DFT code and VASP agreed within 0.05 eV on a centre and 1 point on a share nine times in ten, but another choice of orbitals often changes a share by 10 to 60% of itself, and typically moves a centre by 0.1 eV, or by 0.3 for an early metal's d and 0.7 for a metal's p."}, "notes": ["Our DFT code projects the states on free atoms' orbitals, made orthogonal by Löwdin's method, and our own script averages over energy, so counts and shares are approximate.", "A shell's centre is the mean energy of the middle 80% of its filled states, over all its element's atoms, and its marks are the means around their 10% and 90% points. Its count includes its share of the bonds, so a formally empty shell has one too.", "Energies are from the valence-band top, and states are counted down to −12 eV. A shell may have gaps between its marks, so its centre is a mean and needn't be a level. Weight in a distant band can pull a mark far out, and the centre too.", "The shares of the highest filled and the lowest empty state are means over any states that are degenerate with them. Those within 0.3 eV can differ, since a flatter band nearby can outweigh that state.", "The rest of the states lies in shells that aren't named, such as most elements' outer s, or in no orbital, as between the atoms. Most metals' empty p shells aren't projected on, so their neighbours' counts and shares take in part of that weight.", "These states are calculated without spin–orbit coupling, which would split Br 4p.", "The remaining notes are on the crystal's structure and ground state.", "r²SCAN+rVV10 puts Cu's and Ag's filled d levels too high, so such a compound's gap is typically 0.6 to 1.1 eV too narrow, and can close."], "caution": "Some of these results are doubtful; see the notes after them.", "structure": {"cell": {"a": 5.325, "b": 11.153, "c": 13.295, "alpha": 77.53, "beta": 88.83, "gamma": 86.91}, "sites": [["Ag", "2i", 0.1816, 0.3721, 0.4468], ["C", "2i", 0.0851, 0.7808, 0.8937], ["C", "2i", 0.1156, 0.6537, 0.9269], ["C", "2i", 0.2367, 0.8976, 0.1409], ["C", "2i", 0.2541, 0.8439, 0.8234], ["C", "2i", 0.2893, 0.9259, 0.5636], ["C", "2i", 0.2862, 0.665, 0.1914], ["C", "2i", 0.3187, 0.5903, 0.8914], ["C", "2i", 0.3275, 0.7528, 0.3768], ["C", "2i", 0.36, 0.2112, 0.8931], ["C", "2i", 0.3845, 0.1547, 0.3015], ["C", "2i", 0.4176, 0.7856, 0.1814], ["C", "2i", 0.4542, 0.7801, 0.7854], ["C", "2i", 0.4575, 0.2297, 0.4629], ["C", "2i", 0.4874, 0.6534, 0.8207], ["C", "2i", 0.4988, 0.8035, 0.286], ["O", "2i", 0.3188, 0.1399, 0.7028], ["N", "2i", 0.2082, 0.9011, 0.4789], ["N", "2i", 0.366, 0.8049, 0.4648], ["N", "2i", 0.4913, 0.8497, 0.6004], ["H", "2i", -0.0194, 0.605, 0.9805], ["H", "2i", 0.0724, 0.1698, 0.078], ["H", "2i", 0.0731, 0.9006, 0.1913], ["H", "2i", 0.1147, 0.6607, 0.2379], ["H", "2i", 0.1295, 0.7695, 0.3559], ["H", "2i", 0.1708, 0.8917, 0.0649], ["H", "2i", 0.2114, 0.999, 0.5982], ["H", "2i", 0.2023, 0.2034, 0.3049], ["H", "2i", 0.2195, 0.285, 0.8644], ["H", "2i", 0.2294, 0.9428, 0.7964], ["H", "2i", 0.2366, 0.6538, 0.1148], ["H", "2i", 0.27, 0.1237, 0.9053], ["H", "2i", 0.3356, 0.9827, 0.1326], ["H", "2i", 0.345, 0.4914, 0.9173], ["H", "2i", 0.3549, 0.0603, 0.2962], ["H", "2i", 0.3646, 0.6531, 0.3985], ["H", "2i", 0.3568, 0.3958, 0.2091], ["H", "2i", 0.4125, 0.5875, 0.2266], ["H", "2i", 0.4288, 0.2232, 0.9671], ["Br", "2i", 0.2019, 0.4952, 0.622]], "relaxed_in": "r²SCAN+rVV10", "starting_structure": "a measured one from the Crystallography Open Database"}, "values": {"filled_shells": {"Ag 4d": {"electrons_per_atom": 9.8, "centre_eV": -2.58, "lower_mark_eV": -4.0, "upper_mark_eV": -1.1}, "C 2p": {"electrons_per_atom": 2.8, "centre_eV": -5.58, "lower_mark_eV": -9.5, "upper_mark_eV": -2.3}, "O 2p": {"electrons_per_atom": 4.6, "centre_eV": -4.73, "lower_mark_eV": -8.0, "upper_mark_eV": -1.5}, "N 2p": {"electrons_per_atom": 3.0, "centre_eV": -5.89, "lower_mark_eV": -10.8, "upper_mark_eV": -2.4}, "H 1s": {"electrons_per_atom": 0.7, "centre_eV": -5.95, "lower_mark_eV": -9.5, "upper_mark_eV": -3.8}, "Br 4p": {"electrons_per_atom": 5.6, "centre_eV": -1.8, "lower_mark_eV": -3.4, "upper_mark_eV": -0.5}}, "shares_within_0.3_eV_of_the_valence_band_top_percent": {"Br 4p": 47, "Ag 4d": 32, "C 2p": 9, "N 2p": 1, "the rest": 11}, "shares_within_0.3_eV_of_the_conduction_band_bottom_percent": {"C 2p": 62, "O 2p": 21, "H 1s": 8, "N 2p": 2, "the rest": 8}, "shares_of_the_highest_filled_state_percent": {"Br 4p": 46, "Ag 4d": 31, "C 2p": 9, "N 2p": 1, "the rest": 11}, "shares_of_the_lowest_empty_state_percent": {"C 2p": 57, "O 2p": 24, "H 1s": 10, "N 2p": 1, "the rest": 8}}, "ground_state": {"method": "r²SCAN+rVV10", "program": "our DFT code", "energy_above_hull_meV_per_atom": 200, "magnetic_order": "none"}, "notes_on_the_results": {"notes": ["What a shell has below the lowest energy that is counted, as in the 2s bands of N, O and F, is left out, so its count can be short. That limit may run through a band here, so the marks and centres of N 2p may depend on it."]}, "run_times": {"this_property": ["Our DFT code, r²SCAN+rVV10 single point with density of states (80 atoms, 45 k-points, 275-point k-mesh for the density of states): 7.7 min on 16 vCPUs (Intel Xeon)."]}}